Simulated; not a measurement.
{"formula": "VO2", "space_group": "Pmma", "property": "phonon spectrum", "method": {"name": "harmonic phonons by finite displacements in r²SCAN+U", "program": "Our DFT code for the forces and phonopy 4.13 for the interpolation, with our own scripts for the force constants and sums", "known_error": "In our tests of r²SCAN, 11 of 136 crystals with a measured structure had an imaginary mode, and in 7 crystals whose lowest mode was at 20i to 73i cm⁻¹, VASP's lay within 9 cm⁻¹ of it."}, "notes": ["The force constants are from frozen waves at 9 distinct wavevectors, on a superlattice that is at least 11 Å across.", "The LO–TO splitting is from Born charges and ε∞ found by perturbation theory in our DFT code with PBEsol+U, on the crystal as relaxed in PBEsol+U, so the longitudinal modes and the highest frequency are less sure than the rest.", "The optical frequencies at Γ are without the shift of the longitudinal modes.", "The zone's boundary is listed only where a wave doubles the cell.", "The dispersion's lines are in the reciprocal axes of the conventional cell, and run from Γ up to the wave that doubles the primitive cell. A point with * is interpolated, which is least sure for the lowest branches, and can make a real mode imaginary. At ζ = 0 the longitudinal modes have their shift for that direction.", "A negative frequency is an imaginary one.", "Wavevectors q are in the reciprocal axes of the conventional cell.", "The remaining notes are on the crystal's structure and ground state.", "r²SCAN+U can choose the wrong magnetic order, or give one to a crystal that really has none.", "A U can give moments to a compound with one d electron that really has none, as it does the metal SrVO₃, and VO₂, whose ions really pair."], "caution": "Some of these results are doubtful; see the notes after them.", "values": {"has_imaginary_modes": true, "most_imaginary_frequency_cm-1": -95, "most_imaginary_at": "Γ", "highest_frequency_cm-1": 846, "optical_frequencies_at_gamma_cm-1": [-95, -22, 103, 117, 123, 146, 160, 188, 240, 267, 286, 322, 324, 343, 371, 376, 401, 405, 417, 435, 444, 466, 474, 476, 483, 492, 512, 514, 520, 614, 771, 789, 819], "highest_longitudinal_frequency_at_gamma_cm-1": 844, "frequencies_at_zone_boundary_cm-1": {"q = (0, 0, 1/2)": [-46, -21, 92, 99, 128, 131, 166, 174, 208, 225, 231, 231, 262, 277, 320, 325, 349, 366, 388, 391, 418, 420, 422, 439, 464, 477, 485, 497, 501, 518, 534, 579, 749, 777, 826, 846], "q = (1/2, 1/2, 1/2)": [62, 62, 182, 182, 201, 201, 209, 209, 235, 235, 237, 237, 311, 311, 313, 313, 384, 384, 390, 390, 405, 405, 446, 446, 470, 470, 509, 509, 560, 560, 560, 560, 663, 663, 694, 694], "q = (1/2, 1/2, 0)": [79, 79, 201, 201, 212, 212, 241, 241, 249, 249, 264, 264, 307, 307, 314, 314, 382, 382, 385, 385, 395, 395, 446, 446, 472, 472, 491, 491, 553, 553, 569, 569, 662, 662, 698, 698], "q = (1/2, 0, 0)": [82, 82, 92, 92, 143, 143, 212, 212, 234, 234, 280, 280, 283, 283, 306, 306, 362, 362, 397, 397, 424, 424, 434, 434, 454, 454, 494, 494, 509, 509, 570, 570, 779, 779, 816, 816], "q = (1/2, 0, 1/2)": [111, 111, 131, 131, 186, 186, 197, 197, 258, 258, 295, 295, 302, 302, 320, 320, 328, 328, 388, 388, 393, 393, 440, 440, 461, 461, 511, 511, 511, 511, 555, 555, 782, 782, 838, 838], "q = (0, 1/2, 1/2)": [177, 192, 199, 200, 200, 214, 233, 244, 250, 276, 277, 285, 309, 312, 312, 315, 340, 371, 380, 386, 401, 410, 459, 471, 472, 478, 487, 487, 492, 532, 532, 583, 681, 682, 689, 702], "q = (0, 1/2, 0)": [179, 182, 203, 214, 217, 221, 234, 267, 270, 291, 294, 301, 316, 316, 318, 319, 324, 373, 384, 389, 405, 407, 415, 455, 462, 481, 485, 486, 492, 537, 553, 582, 667, 680, 697, 710]}, "dispersion_cm-1": {"(ζ, 0, 0)": {"ζ = 0": [-22, 0, 0, 0, 103, 117, 123, 146, 160, 188, 240, 267, 286, 322, 324, 343, 366, 371, 376, 401, 405, 435, 440, 444, 466, 474, 476, 492, 512, 514, 520, 614, 760, 771, 789, 819], "ζ = 1/4*": [47, 63, 98, 102, 129, 149, 152, 164, 176, 217, 250, 255, 275, 311, 328, 347, 362, 363, 389, 412, 413, 417, 438, 448, 458, 466, 483, 500, 500, 513, 528, 604, 768, 779, 797, 822], "ζ = 1/2": [82, 82, 92, 92, 143, 143, 212, 212, 234, 234, 280, 280, 283, 283, 306, 306, 362, 362, 397, 397, 424, 424, 434, 434, 454, 454, 494, 494, 509, 509, 570, 570, 779, 779, 816, 816]}, "(0, ζ, 0)": {"ζ = 0": [-95, -22, 0, 0, 0, 103, 117, 123, 156, 160, 240, 267, 286, 322, 324, 343, 371, 376, 401, 405, 417, 417, 444, 466, 474, 476, 483, 492, 494, 512, 520, 614, 633, 771, 789, 819], "ζ = 1/4*": [93, 110, 126, 141, 207, 212, 228, 238, 244, 246, 278, 304, 308, 310, 315, 328, 349, 368, 382, 389, 418, 418, 426, 426, 427, 446, 486, 493, 508, 510, 532, 590, 631, 737, 760, 775], "ζ = 1/2": [179, 182, 203, 214, 217, 221, 234, 267, 270, 291, 294, 301, 316, 316, 318, 319, 324, 373, 384, 389, 405, 407, 415, 455, 462, 481, 485, 486, 492, 537, 553, 582, 667, 680, 697, 710]}, "(0, 0, ζ)": {"ζ = 0": [-95, -22, 0, 0, 0, 103, 117, 123, 146, 160, 188, 267, 286, 322, 324, 343, 364, 371, 376, 405, 417, 426, 435, 444, 466, 474, 476, 483, 492, 512, 514, 614, 731, 772, 819, 844], "ζ = 1/4*": [-59, -22, 63, 75, 103, 118, 122, 143, 178, 188, 219, 232, 278, 289, 350, 352, 352, 355, 380, 395, 413, 426, 435, 438, 465, 476, 488, 488, 502, 509, 517, 600, 741, 773, 823, 845], "ζ = 1/2": [-46, -21, 92, 99, 128, 131, 166, 174, 208, 225, 231, 231, 262, 277, 320, 325, 349, 366, 388, 391, 418, 420, 422, 439, 464, 477, 485, 497, 501, 518, 534, 579, 749, 777, 826, 846]}}, "density_of_states": {"bin_width_cm-1": 50, "percent_of_modes": [0, 2, 6, 6, 12, 9, 10, 10, 11, 9, 9, 4, 0, 3, 3, 3, 2], "percent_imaginary": 0.1}, "mean_frequency_cm-1": null, "zero_point_energy_meV_per_atom": null, "vibrational_entropy_J_per_K_mol_atoms": null, "isochoric_heat_capacity_J_per_K_mol_atoms": null}, "measured": ["Measured on VO2 (low-temperature phase, P21/c): highest zone-centre phonon 710 cm⁻¹ (infrared-active, E perpendicular to a_m, infrared spectroscopy)."], "structure": {"cell": {"a": 6.251, "b": 2.984, "c": 6.343}, "sites": [["V", "2e", 0.25, 0, 0.2241], ["V", "2f", 0.25, 0.5, 0.7272], ["O", "2e", 0.25, 0, 0.542], ["O", "2e", 0.25, 0, 0.9459], ["O", "4j", 0.0479, 0.5, 0.2467]], "relaxed_in": "r²SCAN+U (U = 1 eV on V)", "starting_structure": "a calculated one from the Materials Project"}, "ground_state": {"method": "r²SCAN+U", "program": "our DFT code", "energy_above_hull_meV_per_atom": 8, "magnetic_order": "ferromagnetic"}, "notes_on_the_results": {"notes": ["There are imaginary modes at 2 of the 9 wavevectors that were calculated. The lowest calculated mode is 95i cm⁻¹ at Γ. It has 61% of its kinetic energy on O and 39% on V, and moves the atoms mostly along a. O moves furthest. So the crystal would distort at 0 K, unless zero-point motion prevents it. Heat can make such a structure stable, which harmonic phonons can't show.", "The sums over the modes don't count as values, since they need every mode to be real. With every imaginary mode taken as a real one of the same size, the sums over the zone give a mean frequency of 383 cm⁻¹, a zero-point energy of 71.3 meV per atom, and at 298 K an entropy of 16.4 and a heat capacity of 18.6 J/(K·mol of atoms). The lowest gap in the spectrum runs from 614 to 628 cm⁻¹.", "The forces are those of its calculated ferromagnetic order at 0 K.", "The remaining notes are on the crystal's structure and ground state.", "The crystal's relaxation began in space group P4_2/mnm with 6 atoms in the primitive cell, and didn't keep that symmetry.", "The crystal lies 8 meV per atom above another structure of this formula, one from our own calculations in space group P2_1/c."]}, "run_times": {"this_property": ["Our DFT code, r²SCAN+U single point, 71 runs (spin-polarised): from 24 s (24 atoms, 256 k-points) to 12 min (96 atoms, 64 k-points) on 16 vCPUs (AMD EPYC), summing to 5.6 h.", "Our DFT code, PBEsol+U single point, 5 runs (spin-polarised): from 11 s (24 atoms, 30 k-points, light settings) to 18 s (24 atoms, 42 k-points) on 4 vCPUs (AMD EPYC), summing to 72 s.", "Our DFT code, PBEsol+U single point, 2 runs (24 atoms, spin-polarised): 15 s (180 k-points) and 19 s (240 k-points) on 16 vCPUs (AMD EPYC).", "Our DFT code, PBEsol+U search for the lowest filling of the orbitals, 2 runs (24 atoms, 18 k-points, spin-polarised, light settings): 11 s to 1.9 min each on 4 vCPUs (AMD EPYC).", "Our DFT code, PBEsol+U relaxation (24 atoms, 80 k-points, spin-polarised, 7 steps): 18 s on 16 vCPUs (AMD EPYC).", "Our DFT code, PBEsol+U single point with band energies (12 atoms, 330 k-points, bands at 197 k-points, spin-polarised): 17 s on 16 vCPUs (AMD EPYC).", "Our DFT code, PBEsol+U single point with band energies, 2 runs (12 atoms, 330 k-points, spin-polarised): 13 s (bands at 20 k-points) and 15 s (bands at 34 k-points) on 4 vCPUs (AMD EPYC).", "Our DFT code, PBEsol+U DFPT permittivity and Born charges with their ground state (12 atoms, 330 k-points, 1,320-point k-mesh for the field's response in a reduced basis, spin-polarised): 6.5 min on 16 vCPUs (AMD EPYC).", "phonopy, phonon spectrum and thermal properties from given force constants (12 atoms): 3 s on 4 vCPUs (AMD EPYC).", "phonopy, phonon density of states from given force constants (12 atoms): 2 s on 4 vCPUs (AMD EPYC).", "phonopy, phonon dispersion from given force constants (12 atoms): 2 s on 4 vCPUs (AMD EPYC).", "Together these used 92 vCPU-hours."]}}